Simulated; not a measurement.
{"formula": "Ag3Sc(PO4)2", "space_group": "C2/m", "property": "infrared spectrum", "method": {"name": "r²SCAN, from the harmonic vibrations at Γ and the Born charges", "program": "dft", "known_error": "In our tests of r²SCAN on 200 measured infrared and Raman lines of 41 crystals, half of the frequencies were within 1.6% and nine in ten within 7%, soft ones worst, but no intensity was compared with a measurement."}, "notes": ["By symmetry, the optical modes are 11Ag + 7Bg, seen in Raman spectra alone; and 8Au + 13Bu, seen in infrared spectra alone.", "Only a few kinds of bond are examined in naming a mode's motion, so it may also stretch others.", "The lines are at their harmonic, transverse frequencies, and a negative one is imaginary. Stability away from Γ wasn't calculated. Intensities are areas, averaged over directions and for a mole of the formula as it's written. A relative one has the largest as 100, and is null where symmetry forbids the line. Brackets give the direction of the field that is absorbed. Only the main shares of the kinetic energy are given.", "The remaining notes are on the crystal's structure and ground state.", "r²SCAN puts Cu's and Ag's filled d levels too high, so such a compound's gap is typically 0.8 to 1.5 eV too narrow, and can close."], "caution": "Some of these results are doubtful; see the notes after them.", "values": {"infrared_active_lines": 21, "strongest_line_cm-1": null, "as_calculated_for_the_unstable_structure": {"strongest_line_cm-1": 1070, "its_intensity_km_per_mol": 2474, "total_intensity_km_per_mol": 10929, "highest_polar_longitudinal_frequency_cm-1": 1161, "lines": [{"frequency_cm-1": -63, "symmetry": "Bg", "relative_intensity": null, "raman_active": true, "kinetic_energy": "O 91%", "motion": "turns PO₄ groups"}, {"frequency_cm-1": -17, "symmetry": "Au (∥ b)", "relative_intensity": 3, "raman_active": false, "kinetic_energy": "O 40%, Ag 38%"}, {"frequency_cm-1": 42, "symmetry": "Bu (⊥ b)", "relative_intensity": 2, "raman_active": false, "kinetic_energy": "Ag 77%"}, {"frequency_cm-1": 45, "symmetry": "Ag", "relative_intensity": null, "raman_active": true, "kinetic_energy": "Ag 100%"}, {"frequency_cm-1": 46, "symmetry": "Au (∥ b)", "relative_intensity": 0, "raman_active": false, "kinetic_energy": "Ag 72%, O 28%"}, {"frequency_cm-1": 51, "symmetry": "Bg", "relative_intensity": null, "raman_active": true, "kinetic_energy": "Ag 92%"}, {"frequency_cm-1": 69, "symmetry": "Bu (⊥ b)", "relative_intensity": 2, "raman_active": false, "kinetic_energy": "Ag 85%"}, {"frequency_cm-1": 74, "symmetry": "Au (∥ b)", "relative_intensity": 1, "raman_active": false, "kinetic_energy": "O 66%, Ag 31%", "motion": "turns PO₄ groups"}, {"frequency_cm-1": 95, "symmetry": "Ag", "relative_intensity": null, "raman_active": true, "kinetic_energy": "Ag 72%, O 21%"}, {"frequency_cm-1": 134, "symmetry": "Bu (⊥ b)", "relative_intensity": 0, "raman_active": false, "kinetic_energy": "O 39%, Ag 38%, Sc 18%"}, {"frequency_cm-1": 171, "symmetry": "Bg", "relative_intensity": null, "raman_active": true, "kinetic_energy": "O 78%, P 22%", "motion": "shifts PO₄ groups"}, {"frequency_cm-1": 182, "symmetry": "Bu (⊥ b)", "relative_intensity": 6, "raman_active": false, "kinetic_energy": "Ag 62%, O 24%"}, {"frequency_cm-1": 183, "symmetry": "Au (∥ b)", "relative_intensity": 0, "raman_active": false, "kinetic_energy": "O 99%", "motion": "turns PO₄ groups"}, {"frequency_cm-1": 186, "symmetry": "Ag", "relative_intensity": null, "raman_active": true, "kinetic_energy": "O 56%, Ag 27%, P 18%", "motion": "shifts PO₄ groups"}, {"frequency_cm-1": 225, "symmetry": "Bg", "relative_intensity": null, "raman_active": true, "kinetic_energy": "O 95%", "motion": "turns PO₄ groups"}, {"frequency_cm-1": 235, "symmetry": "Ag", "relative_intensity": null, "raman_active": true, "kinetic_energy": "O 72%, P 28%", "motion": "shifts PO₄ groups"}, {"frequency_cm-1": 250, "symmetry": "Bu (⊥ b)", "relative_intensity": 5, "raman_active": false, "kinetic_energy": "O 43%, Sc 42%"}, {"frequency_cm-1": 274, "symmetry": "Au (∥ b)", "relative_intensity": 36, "raman_active": false, "kinetic_energy": "Sc 72%, O 28%"}, {"frequency_cm-1": 303, "symmetry": "Bu (⊥ b)", "relative_intensity": 29, "raman_active": false, "kinetic_energy": "O 51%, Sc 38%"}, {"frequency_cm-1": 330, "symmetry": "Ag", "relative_intensity": null, "raman_active": true, "kinetic_energy": "O 86%", "motion": "turns PO₄ groups"}, {"frequency_cm-1": 344, "symmetry": "Bu (⊥ b)", "relative_intensity": 34, "raman_active": false, "kinetic_energy": "Sc 68%, O 30%", "motion": "stretches Sc–O"}, {"frequency_cm-1": 401, "symmetry": "Au (∥ b)", "relative_intensity": 6, "raman_active": false, "kinetic_energy": "O 97%", "motion": "bends PO₄ groups"}, {"frequency_cm-1": 418, "symmetry": "Bg", "relative_intensity": null, "raman_active": true, "kinetic_energy": "O 99%", "motion": "bends PO₄ groups"}, {"frequency_cm-1": 445, "symmetry": "Ag", "relative_intensity": null, "raman_active": true, "kinetic_energy": "O 98%", "motion": "bends PO₄ groups"}, {"frequency_cm-1": 465, "symmetry": "Bu (⊥ b)", "relative_intensity": 3, "raman_active": false, "kinetic_energy": "O 89%", "motion": "bends PO₄ groups"}, {"frequency_cm-1": 524, "symmetry": "Bg", "relative_intensity": null, "raman_active": true, "kinetic_energy": "O 68%, P 32%", "motion": "bends PO₄ groups"}, {"frequency_cm-1": 526, "symmetry": "Bu (⊥ b)", "relative_intensity": 17, "raman_active": false, "kinetic_energy": "O 67%, P 32%", "motion": "bends PO₄ groups"}, {"frequency_cm-1": 529, "symmetry": "Au (∥ b)", "relative_intensity": 1, "raman_active": false, "kinetic_energy": "O 61%, P 32%", "motion": "bends PO₄ groups"}, {"frequency_cm-1": 541, "symmetry": "Ag", "relative_intensity": null, "raman_active": true, "kinetic_energy": "O 72%, P 27%", "motion": "bends PO₄ groups"}, {"frequency_cm-1": 606, "symmetry": "Ag", "relative_intensity": null, "raman_active": true, "kinetic_energy": "O 77%, P 23%", "motion": "bends PO₄ groups"}, {"frequency_cm-1": 610, "symmetry": "Bu (⊥ b)", "relative_intensity": 14, "raman_active": false, "kinetic_energy": "O 68%, P 26%", "motion": "bends PO₄ groups"}, {"frequency_cm-1": 961, "symmetry": "Au (∥ b)", "relative_intensity": 96, "raman_active": false, "kinetic_energy": "O 59%, P 41%", "motion": "stretches P–O antisymmetrically"}, {"frequency_cm-1": 964, "symmetry": "Bg", "relative_intensity": null, "raman_active": true, "kinetic_energy": "O 61%, P 39%", "motion": "stretches P–O antisymmetrically"}, {"frequency_cm-1": 965, "symmetry": "Bu (⊥ b)", "relative_intensity": 16, "raman_active": false, "kinetic_energy": "O 92%", "motion": "stretches P–O"}, {"frequency_cm-1": 976, "symmetry": "Ag", "relative_intensity": null, "raman_active": true, "kinetic_energy": "O 95%", "motion": "stretches P–O"}, {"frequency_cm-1": 978, "symmetry": "Bu (⊥ b)", "relative_intensity": 70, "raman_active": false, "kinetic_energy": "O 64%, P 36%", "motion": "stretches P–O antisymmetrically"}, {"frequency_cm-1": 1007, "symmetry": "Ag", "relative_intensity": null, "raman_active": true, "kinetic_energy": "O 60%, P 40%", "motion": "stretches P–O antisymmetrically"}, {"frequency_cm-1": 1070, "symmetry": "Bu (⊥ b)", "relative_intensity": 100, "raman_active": false, "kinetic_energy": "O 64%, P 36%", "motion": "stretches P–O antisymmetrically"}, {"frequency_cm-1": 1104, "symmetry": "Ag", "relative_intensity": null, "raman_active": true, "kinetic_energy": "O 63%, P 37%", "motion": "stretches P–O antisymmetrically"}]}}, "structure": {"cell": {"a": 8.801, "b": 5.48, "c": 7.385, "beta": 96.54}, "sites": [["Ag", "2a", 0, 0, 0], ["Ag", "4i", 0.3621, 0, 0.8425], ["Sc", "2c", 0, 0, 0.5], ["P", "4i", 0.3312, 0, 0.2879], ["O", "4i", 0.2209, 0, 0.4317], ["O", "4i", 0.2422, 0, 0.095], ["O", "8j", 0.0632, 0.2728, 0.6958]], "relaxed_in": "r²SCAN", "starting_structure": "a calculated one, made by putting other elements into a structure from the Materials Project or the Crystallography Open Database and relaxing it with the learned potential PET-OMat"}, "ground_state": {"method": "r²SCAN", "program": "dft", "energy_above_hull_meV_per_atom": 17, "magnetic_order": "none"}, "notes_on_the_results": {"notes": ["The second strongest line, at 961 cm⁻¹, is 96% as strong as the strongest, so a small error could make them change places. No line or strength counts as a value, since the structure is unstable.", "The Born charges, as means over directions and each element's atoms, are 1.32 for Ag, 4.34 for Sc, 3.82 for P and −1.99 for O. A line's dipole needn't follow from the mean Born charges, since their principal values run from 0.85 to 1.76 for Ag and from −3.52 to −1.17 for O.", "An imaginary frequency means that in r²SCAN the crystal would distort along that vibration. Moving the atoms along the vibration at 63i cm⁻¹ would lower the space group to P-1."]}, "run_times": {"this_property": ["r²SCAN DFPT Γ-point phonons, permittivity and Born charges with their ground state (14 atoms, 84 k-points, further k-points of its own for the field's response): 50 s on 16 vCPUs (AMD EPYC)."]}}